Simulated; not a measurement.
{"formula": "MgV2O6", "space_group": "C2/m", "property": "elastic stiffness", "method": {"name": "r²SCAN, from the stresses under strains of about 1% with the atoms relaxed, at 0 K", "program": "dft", "known_error": "In our tests of r²SCAN on semiconductors and insulators without moments, the bulk modulus was typically 6% from the measured one (167 crystals), and the shear modulus 4%, mostly too high (57)."}, "notes": ["The constants are the independent ones, in Voigt's notation, with x along a and y in the plane of a and b.", "The first three moduli are a polycrystal's, as Hill's means of Reuss's and Voigt's bounds, and they give the sound speeds and the Debye temperature. The hydrostatic bulk modulus is a single crystal's, in the limit of zero pressure. The minimum conductivity is Cahill's estimate of what vibrations alone would carry in the same solid fully disordered, at high temperature, and isn't the crystal's.", "An elastically stable crystal can still have unstable vibrations.", "The remaining notes are on the crystal's structure and ground state.", "A crystal with this formula and space group has been made, but this one began from another, predicted structure, and needn't have the same arrangement of atoms.", "In our tests on thirteen oxides of pentavalent V, the gap in r²SCAN was from 13% narrower than the measured one to 30% wider, and more often wider."], "caution": "Some of these results are doubtful; see the notes after them.", "structure": {"cell": {"a": 9.733, "b": 3.46, "c": 6.996, "beta": 98.61}, "sites": [["Mg", "2a", 0, 0, 0], ["V", "4i", 0.2523, 0, 0.6903], ["O", "4i", 0.1035, 0, 0.7694], ["O", "4i", 0.2217, 0, 0.392], ["O", "4i", 0.3791, 0, 0.8815]], "relaxed_in": "r²SCAN", "starting_structure": "a calculated one from the Alexandria database"}, "values": {"bulk_modulus_GPa": 40.3, "shear_modulus_GPa": 24.4, "young_modulus_GPa": 60.8, "poisson_ratio": 0.25, "elastically_stable": true, "elastic_constants_GPa": {"C11": 61.3, "C12": -0.8, "C13": 23.7, "C22": 134, "C23": 62.3, "C33": 115, "C44": 58.5, "C55": 31.1, "C66": 27.9, "C15": -23.5, "C25": 26.9, "C35": -27.4, "C46": 3.5}, "density_g_per_cm3": 3.17, "hydrostatic_bulk_modulus_GPa": 27.1, "bulk_modulus_bounds_GPa": [27.1, 53.4], "shear_modulus_bounds_GPa": [10.2, 38.5], "universal_anisotropy_index": 15, "bulk_over_shear_modulus": 1.65, "young_moduli_along_x_y_z_GPa": [34.0, 23.2, 20.7], "linear_compressibilities_along_x_y_z_per_TPa": [27.5, -13.6, 22.9], "longitudinal_sound_speed_km_per_s": 4.79, "transverse_sound_speed_km_per_s": 2.77, "mean_sound_speed_km_per_s": 3.08, "debye_temperature_K": 390, "minimum_lattice_thermal_conductivity_W_per_m_K": 1.0}, "ground_state": {"method": "r²SCAN", "program": "dft", "energy_above_hull_meV_per_atom": 19, "magnetic_order": "none"}, "notes_on_the_results": {"notes": ["The crystal is so anisotropic that its polycrystal's moduli are only a rough guide.", "The remaining notes are on the crystal's structure and ground state.", "The crystal lies 19 meV per atom above another structure of this formula, one built by analogy with a form of NiV₂O₆, in space group C2/c.", "Another structure of this formula, a measured one (COD 1522587) in space group C2/m too but 13% smaller in volume, lies 6 meV per atom below the crystal."]}, "run_times": {"this_property": ["r²SCAN relaxation in a fixed cell for the elastic constants, 9 runs (9 atoms, 162 k-points): from 7 s (2 steps) to 16 s (6 steps) on 16 vCPUs (AMD EPYC), summing to 1.7 min."]}}